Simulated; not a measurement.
{"formula": "BaWO4", "space_group": "P2_1/c", "property": "relaxed structure and formation energy", "method": {"name": "r²SCAN", "program": "dft", "known_error": "On oxides and halides in our tests, it missed measured formation enthalpies by 0.07 eV per atom and volumes by 1% on average. Its competing phases and elements may have used any of our builds. Put on one zero, their energies agreed within 0.13 meV per atom in nine of ten, but about one magnetic run in fifty ended in another state."}, "notes": ["The values with spin–orbit coupling rest on a further run, with no atom moved. All the others leave it out.", "The hull is built from a list of measured and predicted phases of these elements, in the same method. Most of those were relaxed by a learned potential and then loosely by DFT, which in a few left the potential's cell as it was.", "In our tests the cohesive energies of 22 transition metals missed by 0.4 eV per atom on average, and a compound carries its elements' errors in proportion.", "A label such as Ba1 counts that element's sites, in the structure's order.", "A crystal with this formula and space group has been made, but this one began from another, predicted structure, and needn't have the same arrangement of atoms.", "The formation energy is relative to bcc Ba, bcc W and O₂ molecules.", "A real form can lie above another if it is made at high pressure or temperature. DFT can also misrank two forms, as r²SCAN puts rutile above anatase, and hcp Co above bcc.", "In a wide-gap oxide of Ti, V, Nb, Ta, Mo or W, the gap in r²SCAN is typically 0 to 15% below the measured edge of absorption, by our tests."], "caution": "Some of these results are doubtful; see the notes after them.", "values": {"formation_energy_eV_per_atom": -2.84, "energy_above_hull_meV_per_atom": 35, "cohesive_energy_eV_per_atom": 6.4, "band_gap_eV": 4.11, "gap_is_direct": false, "least_direct_gap_eV": 4.19, "density_g_per_cm3": 7.18, "volume_Å3_per_atom": 14.85, "magnetic_order": "none", "formation_energy_with_spin_orbit_eV_per_atom": -2.831, "band_gap_with_spin_orbit_eV": 4.05, "least_direct_gap_with_spin_orbit_eV": 4.13, "dimensions_of_bonding": 3, "is_polar": false, "nearest_neighbours_Å": {"W–O": 1.76, "Ba–O": 2.57}, "neighbours": {"Ba1": "10 O at 2.68 to 3.19 Å [1 more O at 3.42 Å]", "Ba2": "11 O at 2.57 to 3.52 Å [1 more O at 3.89 Å]", "W1": "6 O at 1.79 to 2.21 Å [WO₆ octahedron, uneven bonds, angles 71 to 104°]", "W2": "6 O (5 at 1.76 to 2.09 and 1 at 2.37 Å) [WO₆ octahedron, uneven bonds, angles 74 to 101°]", "O1 and O7": "2 W at 1.94 to 2.15 Å (106 to 109° apart) and 2 Ba at 2.57 to 2.85 Å", "O2 and O6": "1 W at 1.80 to 1.81 Å and 3 Ba at 2.65 to 3.07 Å", "O3": "1 W at 1.79 Å and 4 Ba at 2.73 to 3.52 Å", "O4": "2 W at 1.85 and 2.21 Å (146° apart) and 2 Ba at 2.77 and 3.11 Å", "O5": "2 W at 1.83 and 2.37 Å (160° apart) and 1 Ba at 2.73 Å", "O8": "1 W at 1.76 Å and 2 Ba at 2.81 and 3.05 Å"}, "shortest_distances_of_other_pairs_Å": {"W–W": 3.22, "Ba–W": 3.62, "Ba–Ba": 3.9}, "lowest_mixture_of_other_formulas": [{"formula": "Ba3W2O9", "space_group": "R-3c", "share_of_atoms": 0.778, "formation_energy_eV_per_atom": -2.919, "structure_is_from": "the Materials Project"}, {"formula": "WO3", "space_group": "Pbcn", "share_of_atoms": 0.222, "formation_energy_eV_per_atom": -2.313, "structure_is_from": "the Materials Project"}], "energy_above_that_mixture_meV_per_atom": -56}, "measured": ["Measured on BaWO4 (tetragonal, I41/a): density 6.4 g/cm³.", "Measured on BaWO4 (I41/a): formation enthalpy -402 kcal/mol (298 K).", "Measured on BaWO4 (I41/a): formation enthalpy -407.7 kcal/mol (298 K).", "Measured on BaWO4 (I41/a): formation enthalpy -407 kcal/mol, or -2.94 eV/atom (298 K)."], "structure": {"cell": {"a": 7.513, "b": 7.167, "c": 14.76, "beta": 116.26}, "sites": [["Ba", "4e", 0.0003, 0.154, 0.3426], ["Ba", "4e", 0.4969, 0.063, 0.8538], ["W", "4e", 0.0111, 0.6564, 0.4186], ["W", "4e", 0.4271, 0.0544, 0.5839], ["O", "4e", 0.1236, 0.5736, 0.5746], ["O", "4e", 0.1436, 0.2487, 0.2056], ["O", "4e", 0.178, 0.5233, 0.3876], ["O", "4e", 0.2237, 0.2264, 0.5467], ["O", "4e", 0.1606, 0.6357, 0.974], ["O", "4e", 0.38, 0.5857, 0.1719], ["O", "4e", 0.4224, 0.1352, 0.4465], ["O", "4e", 0.3737, 0.6882, 0.8299]], "relaxed_in": "r²SCAN", "before_relaxation": {"source": "a calculated one from the Alexandria database", "space_group": "P2_1/c", "cell": {"a": 7.66, "b": 7.324, "c": 14.843, "beta": 112.67}, "sites": [["Ba", "4e", 0.003, 0.149, 0.3377], ["Ba", "4e", 0.4849, 0.081, 0.8359], ["W", "4e", 0.019, 0.6521, 0.4214], ["W", "4e", 0.3896, 0.0508, 0.569], ["O", "4e", 0.1341, 0.5652, 0.5702], ["O", "4e", 0.1388, 0.242, 0.1999], ["O", "4e", 0.1625, 0.5101, 0.3735], ["O", "4e", 0.1736, 0.2033, 0.5291], ["O", "4e", 0.1805, 0.6447, 0.9643], ["O", "4e", 0.3468, 0.5898, 0.1623], ["O", "4e", 0.4186, 0.127, 0.4411], ["O", "4e", 0.4468, 0.7066, 0.8452]]}}, "notes_on_the_results": {"notes": ["DFT reaches this structure both by itself and after a learned potential has taken the relaxation's first steps. No distortion of lower symmetry was looked for, except any that an order of spins or orbitals brings, so the crystal may be unstable against one.", "The crystal's relaxation moved far from the starting structure.", "Through its 10 O, Ba1 shares faces with 3 Ba and 1 W, edges with 3 Ba and 4 W, and corners with 2 Ba and 3 W. Through its 11 O, Ba2 shares faces with 3 Ba and 2 W, edges with 4 Ba and 3 W, and corners with 2 Ba and 3 W. Through its 6 O, W1 shares a face with 1 Ba, edges with 5 Ba and 1 W, and corners with 2 Ba and 2 W (W–O–W 146 to 160°). Through its 6 O, W2 shares faces with 2 Ba, edges with 2 Ba and 1 W, and corners with 4 Ba and 2 W (W–O–W 146 to 160°).", "The crystal lies 35 meV per atom above another structure of this formula, one from the Materials Project in space group I4_1/a. That structure has a formation energy of −2.875 eV per atom and 16.9 Å³ per atom, and is listed with 12 atoms in its primitive cell. On its own mesh of k-points, that structure's gap is 5.3 eV in r²SCAN. The Materials Project or the COD lists a sample in that space group.", "The relaxed crystal is itself among the listed phases, one from the Materials Project, and the Materials Project or the COD lists a sample in its space group.", "No moments survive from a start with parallel spins.", "The band gap is indirect, from Γ to a point near k = (0.5, 0.37, 0). The least direct gap lies at a point near k = (0.5, 0.36, 0). Here k is in the reciprocal axes of the conventional cell."]}, "run_times": {"relaxation_and_ground_state": ["The learned potential PET-MAD, first guess at the structure, which DFT may not use (48 atoms): 20 s on 4 vCPUs (AMD EPYC).", "r²SCAN single point, 3 runs (48 atoms): from 20 s (60 k-points) to 28 s (18 k-points, spin-polarised) on 16 vCPUs (Intel Xeon), summing to 75 s.", "r²SCAN single point (48 atoms, 8 k-points): 26 s on 4 vCPUs (Intel Xeon).", "r²SCAN relaxation, 3 runs (48 atoms): from 16 s (8 k-points, 8 steps) to 30 s (18 k-points, 7 steps) on 16 vCPUs (Intel Xeon), summing to 62 s.", "r²SCAN single point with band energies, 2 runs (48 atoms, 18 k-points): 21 s (bands at 16 k-points) and 40 s (bands at 67 k-points) on 16 vCPUs (Intel Xeon).", "r²SCAN+SOC single point with band energies (48 atoms, 8 k-points, bands at 13 k-points): 47 s on 16 vCPUs (Intel Xeon).", "Together these used 68 vCPU-minutes."]}}